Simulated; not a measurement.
{"formula": "La3Os2O10", "space_group": "C2/m", "property": "effective masses", "method": {"name": "r²SCAN without spin–orbit coupling or phonons, as the bare bands' conductivity masses, averaged over each edge's carriers at 300 K", "program": "The DFT code and BoltzTraP2 26.3.1", "known_error": "We have no test on magnets or on bands as narrow as its electrons' and holes', whose masses depend strongly on the functional, and whose real carriers often hop as small polarons."}, "notes": ["A carrier's mass is the harmonic mean over directions.", "The distance to the next band is the least at one k-point, among the states within 0.1 eV of the edge.", "The masses are averaged over magnetic domains.", "Spin–orbit coupling on its heavy atoms can change the masses markedly.", "The moments are held in their order, which a real crystal may have lost at 300 K. Another order, even of nearly the same energy, can halve or double a heavy mass.", "The remaining notes are on the crystal's structure and ground state.", "The magnetic orders were compared without spin–orbit coupling, which is strong on Os, and can change which is lowest.", "r²SCAN can choose the wrong magnetic order, or give one to a crystal that really has none."], "caution": "Some of these results are doubtful; see the notes after them.", "structure": {"cell": {"a": 7.908, "b": 7.972, "c": 6.967, "beta": 115.77}, "sites": [["La", "2a", 0, 0, 0], ["La", "4h", 0, 0.2576, 0.5], ["Os", "4i", 0.3674, 0, 0.8232], ["O", "4i", 0.0974, 0, 0.7174], ["O", "4i", 0.3255, 0, 0.5258], ["O", "4i", 0.3587, 0, 0.1033], ["O", "8j", 0.1383, 0.263, 0.2113]], "relaxed_in": "r²SCAN", "starting_structure": "a measured one from the Crystallography Open Database"}, "values": {"electron_mass_mₑ": 13, "electron_masses_by_direction_mₑ": {"at 8° from c": 7.1, "along b": 19, "at 8° from the normal to the bc plane": 32}, "electron_density_of_states_mass_mₑ": 12, "effective_density_of_conduction_states_at_300_K_per_cm3": 1e+21, "distance_to_the_next_conduction_band_of_its_spin_eV": 0.05, "hole_mass_mₑ": 7.5, "hole_masses_by_direction_mₑ": {"at 8° from c": 4.2, "along b": 11, "at 8° from the normal to the bc plane": 14}, "hole_density_of_states_mass_mₑ": 6.7, "effective_density_of_valence_states_at_300_K_per_cm3": 4.3e+20, "distance_to_the_next_valence_band_of_its_spin_eV": 0.12}, "ground_state": {"method": "r²SCAN", "program": "dft", "energy_above_hull_meV_per_atom": 0, "magnetic_order": "antiferromagnetic"}, "notes_on_the_results": {"notes": ["The gap of these bands, 0.30 eV, is well under HSE06's, 1.21, but HSE06 can overstate the gaps of such compounds, so either may be the nearer.", "The real crystal may be a metal, without these band edges.", "The magnetic cell is twice as large as the crystal's primitive cell. That folds the bands, so the next band can be the same one, brought from another wavevector.", "The remaining notes are on the crystal's structure and ground state.", "In its magnetic order, a distortion shifts atoms by up to 0.03 Å, which is averaged out in the structure that is given.", "Without a U, the gap in r²SCAN of a compound with moments on an open d shell can be several times too narrow."]}, "run_times": {"this_property": ["r²SCAN single point with band energies, 5 runs (30 atoms, 256 k-points, spin-polarised): from 3.3 min (bands at 1 k-point) to 5.8 min (bands at 320 k-points) on 16 vCPUs (AMD EPYC), summing to 24 min.", "BoltzTraP2, band interpolation and Boltzmann transport (30 atoms, 10 bands, 338 irreducible k-points): 5 s on 4 vCPUs (Intel Xeon).", "Together these used 6.5 vCPU-hours."]}}